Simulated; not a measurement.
{"formula": "CrRh4Pt", "space_group": "Pmmm", "property": "magnetocrystalline anisotropy and orbital moments", "method": {"name": "r²SCAN with spin–orbit coupling, in the projected form, by second variation, summed by tetrahedra", "program": "dft", "known_error": "On 20 ferromagnetic metals in our tests, given their measured structures and orders, it had the measured easy direction for 16 and the anisotropy constant within a factor of two for 10, but another order can reverse its sign. r²SCAN has no unique form for spins that can tilt. On 60 random magnets with small cells, in the DFT code but with smearing, older PAW data and coarser k-meshes, the spin–orbit part in its multicollinear form, which we trust less, differed from the projected form's by a median of 21%, and had the other sign for 6. In the projected form, second variation came within 10% of self-consistent runs for 56 of the 58 of those that had both."}, "notes": ["In the calculated order, spins are opposed in all of the Cr–Cr pairs at 2.70 Å and in none at 3.81 Å. The real crystal's pattern can be another.", "The anisotropy is for 0 K, and includes the dipolar energy. We haven't tested the orbital moments against measurements.", "An element's sites are numbered as they come in the structure.", "The remaining notes are on the crystal's structure and ground state.", "r²SCAN puts the magnetic metals Cr, Fe and Co too low in energy beside many of their compounds, so one that has been made can seem unstable, most of all where that element is among its competing phases.", "r²SCAN can give a metal moments that are too large, or that the real one lacks, and can choose the wrong order."], "caution": "Some of these results are doubtful; see the notes after them.", "values": {"anisotropy_constant_MJ_per_m3": 0.32, "anisotropy_energy_meV_per_magnetic_atom": 0.17, "easy_axis": "b", "hard_axis": "c", "direction_is_clear_of_the_k_point_error": true, "orbital_moments_μB": {"spins along b": {"Cr": 0.013, "Rh1": 0.022}, "spins along a": {"Cr": 0.018, "Rh1": 0.027}}}, "structure": {"cell": {"a": 2.703, "b": 3.806, "c": 8.097}, "sites": [["Cr", "1a", 0, 0, 0], ["Rh", "2q", 0, 0, 0.3246], ["Rh", "2t", 0.5, 0.5, 0.1609], ["Pt", "1h", 0.5, 0.5, 0.5]], "relaxed_in": "r²SCAN", "starting_structure": "a calculated one from the Alexandria database"}, "ground_state": {"method": "r²SCAN", "program": "dft", "energy_above_hull_meV_per_atom": 72, "magnetic_order": "antiferromagnetic"}, "notes_on_the_results": {"notes": ["Spin–orbit coupling is added to the collinear state by second variation. In r²SCAN the spin moments within atomic spheres are Cr ±2.65, Rh1 ±0.09 μB.", "The easiest direction is b. Spins along a cost 0.169 meV per magnetic atom more, and along c, the hardest, 0.521. The barrier between the first two is K = 0.325 MJ/m³, to within about 0.142 from the k-points and how they are summed.", "In meV per magnetic atom, the energy along a less that along b is made of −0.047 from spin–orbit coupling in second variation with smearing, +0.148 from removing the smearing and +0.068 from the dipolar fields between the atoms (without a sample's shape). Half the change in each element's spin–orbit energy is Cr −0.077, Rh −0.575, Pt +0.324. That splits what two elements cause together equally between them, and would add up to the first part if second order were exact. Here the shares add up to −0.328, which is far from it, so they are at best a rough guide to which element causes the anisotropy.", "Orbital moments are means over a site's atoms, projected on orthogonalised (Löwdin) atomic orbitals, in second variation, and positive where parallel to the atom's spin.", "The elements' parts add up to far more than the first part, as second order isn't enough, so second variation may be far off a self-consistent result.", "The dipolar part is summed over the spin density of the run without spin–orbit coupling. It leaves out each atom's field on itself, taking an atom to be all the points that lie nearest to it.", "In its projected form, r²SCAN sees the spin density only along the direction that is being tested, so a tilt of the spins away from that direction has no exchange field.", "By the DFT code's own check, second variation's spin–orbit part may be off even in sign, through terms of higher order in the coupling or too coarse a k-mesh.", "The finest k-mesh has 6,912 points. The directions' energies are summed on it by tetrahedra, which have no smearing but converge more slowly with the k-mesh. The density, the spin and orbital moments and the elements' shares have a Gaussian smearing of 0.1 eV. The PAW data and the cutoff, of 627 eV, are the defaults of the DFT code."]}, "run_times": {"this_property": ["r²SCAN single point (12 atoms, 256 k-points, spin-polarised): 32 s on 8 vCPUs (Intel Xeon).", "NumPy and SciPy, dipolar sum over the spin density: 6 s on 8 vCPUs (Intel Xeon).", "r²SCAN single point with force-theorem magnetic anisotropy, continued from the converged state, 3 runs (12 atoms, 256 k-points, spin-polarised): from 1.9 min to 13 min (6,912-point k-mesh for the non-self-consistent bands) on 8 vCPUs (Intel Xeon), summing to 20 min.", "Together these used 2.8 vCPU-hours."]}}